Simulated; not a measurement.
{"what": "One He atom of 8 eV hits bare W(100), along the normal, as an ion from a plasma would", "aimed_at": "point 17 of an evenly scattered sequence", "series": "Other records change one of the energy, the projectile, the angle, the aim and the surface.", "method": "Born–Oppenheimer dynamics on r²SCAN forces from plane-wave PAW DFT in VASP, at a cutoff of 400 eV, with the PAW files W_sv_GW and He_GW, one k-point off Γ, Gaussian smearing of 0.2 eV and no dipole correction. Our script moved the atoms by velocity Verlet, with a varying time step. The slab was relaxed in r²SCAN, to forces of 0.04 eV/Å, and starts at rest, with no thermal or zero-point motion. The He arrives as a neutral atom with 8 eV far from the surface, and stands for an ion that has been neutralised on its way in. The atoms at the slab's back are on weak springs, with friction and a mass of at least 16 daltons, so that they take up the shock as a deep solid would. Atoms over 3.6 Å to the side of the first contact have a weaker friction, which takes up what would have spread sideways, unless the projectile has touched them or they're off their sites. Spin-polarised states are tried as atoms come loose, but only for H and for those with two or more unpaired electrons when free, and not always for fast ones, which can be taken out from 1 Å beyond a bond's length. If a trial's state is lower, and the atom or group that gains the moment is loose, that gets the difference back as motion, having been pulled back by too high a state. Otherwise the difference is lost. Whatever comes clear of the slab is taken out of the cell, and its energy is corrected for the rest of its way by calculating it and the slab apart. The run ends 60 fs after the last atom had 1 eV or was on its way out, or at a limit of time or steps. It goes on for up to 510 fs after the hardest collision while a halogen, or a projectile heavier than He, is driven in and most of the energy is potential, since it may then rebound. If a bond has changed, an atom other than H is over 2 Å from its place, or the slab has gained or lost an atom, it's then relaxed with its back held, which is a sudden quench.", "surface": "The slab was cut from the bulk crystal, with 7 atomic layers. The lowest 2 are held at the bulk's places. The cell is narrower than the usual one, in which the electrons converged too slowly. That should matter little, since He of this energy hardly moves W. For this impact it was thickened by 1.6 Å of its crystal. The cell is W₆₄, over 80 Å², and 11.1 Å thick. Here only 8 atoms count as its back, and the rest are free. In r²SCAN its top layer relaxed into the c(2×2) zigzag, with its atoms 0.28 Å to either side of their ideal places.", "known_errors": "This is one trajectory, and no yield or mean. The first collision changes smoothly with the aim and the energy, but what leaves and what damage stays can change wholly with a shift of a few tenths of an Å, as a real surface's vibrations would bring. The surface is undamaged, where one under a plasma is soon disordered. The electrons stay in their ground state, so an ion's neutralisation energy and any heating of the electrons are left out. Along the part of its path that lies no more than 1 Å outside the slab, Lindhard and Scharff's formula puts the projectile's loss to them at 0.6 eV (8% of its energy), which is only a rough guide for so slow an atom. The usual cells' sizes and frictions were tested with the learned potential NEP89 and a ZBL repulsion, on 780 impacts of Ar at 25 to 75 eV on 13 surfaces, against cells of about 800 to 1,500 atoms, which for the amorphous ones were wider but no deeper. The projectile's fate was the same in 97%, and the energy that it kept differed by a mean 0.4% of the impact's. Where either cell lost an atom off its top, both lost as many in about 70%. The counts of broken bonds differed by 28% of their mean. In r²SCAN this method passed our check against measured scattering and trapping of noble gases on Pt and W, which doesn't test damage or sputtering. For Xe of 4 to 14 eV on Pt(111), the 89 of 96 trajectories that left at the measured angles lost a mean 47% of their energy, against 53% measured at 800 K (Rettner, Barker and Bethune, Phys. Rev. Lett. 67, 2183 (1991), read off a later replot). Their mean error was 11% of the loss, and 34% of its larger changes, of which 94% had the right sign. That met the mark that we had set beforehand. Of He atoms of 8, 15 and 25 eV on W(100), in a narrower cell of 64 atoms with the c(2×2) reconstruction, 0 of 32, 4 of 32, 9 of 32 weren't reflected, which a thin slab and a short run overstate, against 1%, 6%, 20% measured (van Gorkum and Kornelsen, Radiat. Eff. 52, 25 (1980)). That met the mark that we had set beforehand.", "depths": "Depths count down from the host's top, which is the highest atom of its own elements in the slab at rest, outside any loose molecule, and are negative above that. Bonds are judged by distance.", "first_atoms_near_the_line_of_flight_in_r²SCAN": [{"atom": "W", "depth_Å": 0.0, "off_the_line_by_Å": 1.81, "bonded_to": "9 W", "its_shortest_bond_Å": 2.49, "Bader_charge_e": -0.11}, {"atom": "W", "depth_Å": 0.0, "off_the_line_by_Å": 1.89, "bonded_to": "9 W", "its_shortest_bond_Å": 2.49, "Bader_charge_e": -0.11}, {"atom": "W", "depth_Å": 1.5, "off_the_line_by_Å": 1.13, "bonded_to": "13 W", "its_shortest_bond_Å": 2.49, "Bader_charge_e": 0.07}, {"atom": "W", "depth_Å": 1.5, "off_the_line_by_Å": 1.98, "bonded_to": "13 W", "its_shortest_bond_Å": 2.49, "Bader_charge_e": 0.07}], "outcome_in_r²SCAN": "The He is reflected, and keeps 6.24 eV (77.9% of its energy). Nothing else leaves within 136 fs. No bond is left broken or new.", "the_trajectory_in_r²SCAN": {"fs": 136, "steps": 90, "the_projectile's_greatest_depth_Å": 1.01, "its_closest_approaches_Å": {"W": 1.41}, "what_came_clear": [{"what": "He", "through": "the top", "clear_after_fs": 71, "kinetic_energy_far_away_eV": 6.24, "degrees_from_the_normal": 12, "turned_by_degrees": 168, "cost_of_the_rest_of_its_way_when_taken_out_eV": -0.03}], "greatest_kinetic_energy_of_one_of_the_slab's_atoms_eV": {"W": {"in_the_trajectory": 0.45, "from_a_head-on_collision_of_two_free_atoms": 0.67}}, "where_the_energy_is_at_the_end_eV": {"the_motion_of_all_that_left": 6.24, "the_motion_of_all_that_stayed": 1.09, "potential_energy": 0.54, "taken_up_by_friction": 0.11, "lost_by_the_total's_error": 0.03}, "some_steps": {"columns": ["fs", "the projectile's depth, Å", "its kinetic energy, eV", "its nearest atom, Å", "the slab's kinetic energy, eV", "the potential energy, eV"], "rows": [[0.7, -3.02, 7.94, "W 3.52", 0.0, 0.06], [4.0, -2.37, 7.81, "W 2.98", 0.0, 0.19], [7.4, -1.72, 7.49, "W 2.50", 0.0, 0.51], [10.8, -1.07, 6.8, "W 2.10", 0.0, 1.2], [14.6, -0.43, 5.28, "W 1.86", 0.01, 2.72], [19.1, 0.2, 3.21, "W 1.76", 0.03, 4.77], [26.5, 0.85, 1.36, "W 1.55", 0.23, 6.41], [33.8, 1.01, 0.03, "W 1.41", 0.58, 7.42], [45.9, 0.31, 2.49, "W 1.79", 1.12, 4.41], [55.9, -0.9, 4.88, "W 2.28", 1.01, 2.11], [60.0, -1.53, 5.59, "W 2.67", 0.86, 1.55], [67.7, -2.8, 6.14, "W 3.60", 0.57, 1.26], [111.9, null, null, null, 0.62, 1.05]]}}, "the_hardest_collision": {"about": "The step with the greatest force on the projectile, before anything had left. Its potential energy counts from the slab at rest and the projectile far away, and is a single point in each method on r²SCAN's structures. ", "fs": 33.8, "depth_Å": 1.01, "nearest_atom": "W", "distance_Å": 1.41, "r²SCAN_force_eV_per_Å": 10.9, "the_projectile's_kinetic_energy_eV": 0.03, "potential_energy_eV": {"r²SCAN": 7.42, "r²SCAN+rVV10": 7.36, "PBEsol": 6.98, "RPBE": 7.86}, "the_methods'_spread": "0.88 eV, which is 11% of the impact's energy"}, "starting_structure": {"about": "36 atoms at and beneath the first contact, relaxed in r²SCAN. All places are in Cartesian Å, with x and y from the aim, and z from the host's top. The line of flight crosses x = y = 0 at z = 2.00.", "cell": [[0.0, 8.942, 0.0], [-8.942, -4.471, 0.0], [0.0, 0.0, 25.1]], "atoms": ["W -0.77 1.63 0.00", "W 1.49 -1.16 0.00", "W -0.77 -2.84 0.00", "W -2.98 -1.16 0.00", "W 1.49 3.32 0.00", "W 3.70 1.64 0.00", "W -2.98 3.31 0.00", "W 3.70 -2.83 0.00", "W -0.76 -0.84 -1.50", "W 1.48 1.32 -1.50", "W -2.99 1.32 -1.50", "W 1.48 -3.15 -1.50", "W -0.76 3.63 -1.50", "W 3.71 -0.84 -1.50", "W -2.99 -3.15 -1.50", "W 3.71 3.63 -1.50", "W -0.76 1.37 -3.10", "W 1.48 -0.89 -3.10", "W -2.99 -0.89 -3.10", "W -0.76 -3.10 -3.10", "W 1.48 3.58 -3.10", "W 3.72 1.37 -3.10", "W -2.99 3.58 -3.10", "W 3.71 -3.10 -3.10", "W -0.75 -0.87 -4.66", "W 1.49 1.36 -4.66", "W -2.98 1.36 -4.66", "W 1.49 -3.11 -4.66", "W -0.75 3.60 -4.66", "W 3.72 -0.87 -4.66", "W -2.98 -3.11 -4.66", "W 3.72 3.60 -4.66", "W -0.75 1.36 -6.27", "W 1.49 -0.87 -6.27", "W -2.98 -0.87 -6.27", "W -0.75 -3.11 -6.27"]}, "run_times": ["r²SCAN relaxation in VASP, 3 runs (64 atoms): 2,251 to 3,655 s each on 32 vCPUs (AMD EPYC).", "single points of a free atom or molecule in VASP, in several spin states (r²SCAN) (1 atoms): 33 s on 16 vCPUs (AMD EPYC).", "a leg of a r²SCAN trajectory in VASP (65 atoms): 6,705 s on 32 vCPUs (AMD EPYC).", "single points in VASP (r²SCAN, r²SCAN+rVV10, PBEsol, RPBE), 2 runs (64 to 65 atoms): 1,292 s each on 32 vCPUs (AMD EPYC, Intel Xeon).", "single points of a free atom or molecule in VASP, in several spin states (r²SCAN, r²SCAN+rVV10, PBEsol, RPBE) (1 atoms): 79 s on 16 vCPUs (AMD EPYC).", "r²SCAN single point in VASP, with Bader's charges by critic2 (64 atoms): 726 s on 32 vCPUs (Intel Xeon)."]}